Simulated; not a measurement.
{"formula": "CaMgSiO4", "space_group": "Pnma", "property": "relaxed structure and ground state", "method": {"name": "r²SCAN", "program": "dft", "in_general": "The crystal is relaxed with density functional theory in a plane-wave PAW code, using r²SCAN, a meta-GGA functional, with spin. DFT starts from a learned potential's guess (PET-MAD or PET-OMat) where that lies near the starting structure, and from the starting structure too where the guess goes far. A few collinear magnetic orders are tried wherever a moment survives, and the relaxation keeps the starting symmetry unless such an order lowers it. All this is at 0 K, for perfectly ordered crystals, without zero-point energy, spin–orbit coupling, a Hubbard U or long-range dispersion forces."}, "values": {"volume_Å3_per_atom": 12.14, "density_g_per_cm3": 3.06, "formation_energy_eV_per_atom": -3.217, "cohesive_energy_eV_per_atom": 6.05, "band_gap_eV": 5.46, "least_direct_gap_eV": 5.46, "magnetic_order": "none"}, "structure": {"cell": {"a": 11.091, "b": 6.366, "c": 4.815}, "sites": [["Ca", "4c", 0.2236, 0.25, 0.4777], ["Mg", "4a", 0, 0, 0], ["Si", "4c", 0.4194, 0.25, 0.911], ["O", "4c", 0.0518, 0.25, 0.7476], ["O", "4c", 0.4232, 0.25, 0.2469], ["O", "8d", 0.1469, 0.5448, 0.2723]], "relaxed_in": "r²SCAN", "starting_structure": "a measured one from the Crystallography Open Database", "before_relaxation": {"space_group": "Pnma", "cell": {"a": 11.11, "b": 6.389, "c": 4.828}, "sites": [["Ca", "4c", 0.2232, 0.25, 0.4775], ["Mg", "4a", 0, 0, 0], ["Si", "4c", 0.4184, 0.25, 0.911], ["O", "4c", 0.051, 0.25, 0.746], ["O", "4c", 0.4223, 0.25, 0.2457], ["O", "8d", 0.1475, 0.5457, 0.2733]]}}, "measured": ["Measured at an unlisted temperature: a = 11.110 Å, b = 6.389 Å and c = 4.828 Å (Pilati et al., Acta Crystallographica B, 1995; COD 2101344). The relaxed volume is 0.8% smaller. In the measured cell, the relaxed fractional coordinates put every atom within 0.02 Å of its measured place."], "notes_on_the_results": {"notes": ["Relaxed CaMgSiO₄: space group Pnma, 28 atoms in the primitive cell, 12.14 Å³ per atom, 3.06 g/cm³", "Neighbours: Ca has 6 O at 2.29 to 2.48 Å [CaO₆ octahedron, angles 66 to 110°]. Mg has 6 O (2 at 2.08, 2 at 2.11 and 2 at 2.18 Å) [MgO₆ octahedron, angles 75 to 105°]. Si has 4 O (1 at 1.62, 2 at 1.64 and 1 at 1.66 Å) [SiO₄ tetrahedron, angles 102 to 116°]. O1 has 1 Si at 1.66 Å, 2 Mg at 2.08 Å and 1 Ca at 2.31 Å. O2 has 1 Si at 1.62 Å, 2 Mg at 2.18 Å and 1 Ca at 2.48 Å. O3 has 1 Si at 1.64 Å, 1 Mg at 2.11 Å and 2 Ca at 2.29 and 2.40 Å. The shortest Mg–Si distance is 2.69 Å, Ca–Si 3.01 Å, Mg–Mg 3.18 Å, Ca–Mg 3.46 Å and Si–Si 3.75 Å.", "Formation energy: −3.217 eV per atom, from fcc Ca (space group Fm-3m), hcp Mg (space group P6_3/mmc), Si (space group Fd-3m) and O₂ molecules.", "Magnetism: no moments survive from a start with parallel spins.", "Band gap (r²SCAN): 5.46 eV, direct, at Γ."]}, "run_times": {"this_calculation": ["r²SCAN single point (28 atoms, 24 k-points, spin-polarised): 3 s on one H100 GPU.", "r²SCAN single point (28 atoms, 120 k-points): 42 s on 4 vCPUs (Intel Xeon Platinum 8259CL).", "r²SCAN relaxation (28 atoms, 24 k-points, 4 steps): 16 s on 4 vCPUs (Intel Xeon 6975P-C).", "r²SCAN single point with band energies, 2 runs (28 atoms, 24 k-points): 15 s (bands at 4 k-points) and 34 s (bands at 67 k-points) on 4 vCPUs (Intel Xeon).", "Together these used 7.1 vCPU-minutes and 3 s of an H100."]}}